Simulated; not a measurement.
{"formula": "Mg4RhPdGe2", "space_group": "P-6m2", "property": "orbital make-up of the electronic states", "method": {"name": "r²SCAN, with Löwdin's projections of the states", "program": "our DFT code", "known_error": "In our tests on 61 crystals, our DFT code and VASP agreed within 0.05 eV on a centre and 1 point on a share nine times in ten, but another choice of orbitals often changes a share by 10 to 60% of itself, and typically moves a centre by 0.1 eV, or by 0.3 for an early metal's d and 0.7 for a metal's p."}, "notes": ["Our DFT code projects the states on free atoms' orbitals, made orthogonal by Löwdin's method, and our own script averages over energy, so counts and shares are approximate.", "A shell's centre is the mean energy of the middle 80% of its filled states, over all its element's atoms, and its marks are the means around their 10% and 90% points. Its count includes its share of the bonds, so a formally empty shell has one too.", "Energies are from the Fermi level, and states are counted down to −12 eV, or −17 for Ge 4s and Ge 4p. A shell may have gaps between its marks, so its centre is a mean and needn't be a level. Weight in a distant band can pull a mark far out, and the centre too.", "Densities of states are of both spins, and are converged to about 5%, except beside narrow peaks and in dips. Those at the Fermi level are averaged over about 0.1 eV, so beside a steep edge they take in its tail.", "The rest of the states lies in shells that aren't named, such as most elements' outer s, or in no orbital, as between the atoms. Most metals' empty p shells aren't projected on, so their neighbours' counts and shares take in part of that weight."], "values": {"filled_shells": {"Rh 4d": {"electrons_per_atom": 8.7, "centre_eV": -2.8, "lower_mark_eV": -4.5, "upper_mark_eV": -1.3}, "Pd 4d": {"electrons_per_atom": 9.5, "centre_eV": -4.12, "lower_mark_eV": -5.4, "upper_mark_eV": -2.6}, "Ge 4s": {"electrons_per_atom": 1.6, "centre_eV": -9.17, "lower_mark_eV": -10.4, "upper_mark_eV": -3.5}, "Ge 4p": {"electrons_per_atom": 3.6, "centre_eV": -3.37, "lower_mark_eV": -5.8, "upper_mark_eV": -0.8}}, "states_at_the_fermi_level_per_eV_per_atom": 0.17, "mean_states_per_eV_per_atom_in_ranges_from_the_fermi_level": {"−1.5 to 0 eV": 0.37, "−0.3 to 0 eV": 0.17, "0 to 0.3 eV": 0.18, "0 to 1.5 eV": 0.25}, "shares_at_the_fermi_level_percent": {"Ge 4p": 42, "Rh 4d": 18, "Pd 4d": 8, "Ge 4s": 5, "the rest": 27}, "states_at_the_fermi_level_per_eV_per_atom_of_its_element": {"Rh 4d": 0.25, "Pd 4d": 0.1, "Ge 4s": 0.035, "Ge 4p": 0.28}}, "structure": {"cell": {"a": 4.323, "c": 8.66}, "sites": [["Mg", "2g", 0, 0, 0.3313], ["Mg", "2h", "1/3", "2/3", 0.1622], ["Rh", "1a", 0, 0, 0], ["Pd", "1d", "1/3", "2/3", 0.5], ["Ge", "1e", "2/3", "1/3", 0], ["Ge", "1f", "2/3", "1/3", 0.5]], "relaxed_in": "r²SCAN", "starting_structure": "a calculated one from the Open Quantum Materials Database"}, "ground_state": {"method": "r²SCAN", "program": "our DFT code", "energy_above_hull_meV_per_atom": 46, "magnetic_order": "none"}, "notes_on_the_results": {"notes": ["Within 1.5 eV of the Fermi level the density of states, per eV and atom and averaged over about 0.1 eV, is highest (0.60) at −1.10 eV. Within 1.5 eV of the Fermi level it is lowest (0.17) at the Fermi level."]}, "run_times": {"this_property": ["Our DFT code, r²SCAN single point with density of states (8 atoms, 400 k-points, 2,592-point k-mesh for the density of states): 56 s on 4 vCPUs (AMD EPYC)."]}}